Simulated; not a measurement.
{"formula": "HfO2", "space_group": "Pca2_1", "property": "point defect", "of": {"defect": "interstitial K"}, "method": {"name": "HSE06 supercell at one k-point, with the atoms relaxed from where r²SCAN left them after a search in PBEsol, and corrected for its size, with r²SCAN's changes of energy in a larger supercell of 192 atoms", "program": "VASP 6.6.1, with our DFT code for the band gap and the permittivities, and pydefect 0.10.1 for the correction", "known_error": "This sort of defect wasn't checked systematically, but donors' levels deeper than 0.1 eV were 0.3 eV from measured ones on average, and anion vacancies' 0.5 eV; those tests had no larger supercell and no relaxation in the hybrid. This method failed a later check on impurities of many sorts, though it would have passed without the cases in Ge. It missed 11 of 52 measured levels, and we allowed at most a fifth. With each missed one put at a band edge, it was off by 17% of the gap on average, and a guess of mid-gap by 24%. That leaves out 54 more, which it hadn't settled or hadn't been run for. Of the 33 in hosts other than Ge it missed 2, and was off by 9%, against that guess's 24%."}, "notes": ["Charges from +1 to −3 were calculated, in a supercell of 96 atoms whose images lie 10.5 Å apart. There, at one mean-value k-point, away from Γ, VASP relaxed 30 defect structures with PBEsol, and then, with r²SCAN, the best at each charge that the defect held. A relaxation stops, often at its first step in the second functional, once it is predicted to gain under 4 meV more in the first or 8 meV in the second, and that gain is counted. One that runs out of steps may have up to 50 meV left. The size correction (after Kumagai and Oba) uses a static permittivity of 19 to 24 by axis.", "Only its likeliest places were calculated, so a lower one may have been missed. Only the nearest neighbours are listed, so longer bonds may be left out.", "The remaining notes are on the crystal's structure and ground state.", "The gap in r²SCAN is typically 20 to 30% too narrow, by our tests."], "caution": "Some of these results are doubtful; see the notes after them.", "structure": {"cell": {"a": 5.247, "b": 5.031, "c": 5.06}, "sites": [["Hf", "4a", 0.0325, 0.233, 0], ["O", "4a", 0.133, 0.43, 0.3602], ["O", "4a", 0.2321, 0.9611, 0.7499]], "relaxed_in": "r²SCAN", "starting_structure": "a calculated one from the Materials Project"}, "values": {"host_band_gap_eV": 6.08, "stable_charges": [1, 0], "further_charges_may_be_stable": true, "transition_levels": [{"charges": "+1/0", "above_valence_band_eV": 4.77, "below_conduction_band_eV": 1.31}], "capture_of_a_carrier": {"charge_before": 0, "captures": "hole", "zero_phonon_line_eV": 4.77, "relaxation_energy_eV": 1.31, "mean_phonon_energy_meV": 57, "huang_rhys_factor": 23.1, "classical_barrier_to_nonradiative_capture_eV": 2.28, "emission_peak_if_radiative_eV": 3.46, "emission_width_at_300_K_eV": 0.72}}, "ground_state": {"method": "r²SCAN", "program": "our DFT code", "energy_above_hull_meV_per_atom": 20, "magnetic_order": "none"}, "notes_on_the_results": {"notes": ["VASP then relaxed the perfect cell and six of the defect's structures in HSE06, on the same lattice. The perfect cell's atoms moved by up to 0.01 Å, which gained 0.02 eV, and the defect's structures were given the same moves beforehand. The valence-band top is the perfect cell's highest level, moved by r²SCAN's step from its k-point to the true top, and the gap of 6.1 eV is HSE06's by our DFT code. These values leave out spin–orbit coupling, which narrows the ground state's gap by 0.05 eV.", "The study in r²SCAN has these doubts. A charge more negative than 0 would be unusual for this defect, and isn't counted. By this method an electron also traps itself in the perfect crystal, by 0.36 eV, so no more than the rest of its depth binds it to the defect. Whether a charge more negative than 0 is stable isn't known, since that turns on an energy that this method can't give. The hybrid started only from its structures, so a level beside a charge of −3 isn't settled here either.", "With r²SCAN, VASP also relaxed the states that are stable or nearly so in a larger supercell, of 192 atoms whose images lie 14.3 Å apart, and corrected them likewise. That changed their energies by +0.01 eV at +1, −0.04 eV at 0, +0.41 eV at −1, −0.03 eV at −2 and −0.04 eV at −3. HSE06 wasn't run in that cell, and its energies at those charges are given the same changes.", "As the Fermi level rises through the gap, the defect's charge seems to go from +1 to 0, then −3. (+1/0) lies 4.77 eV above the valence-band top and 1.31 eV below the conduction-band bottom. (0/−3) isn't settled, and came out 5.23 eV above the valence-band top and 0.85 eV below the conduction-band bottom. It takes more than one electron at once (negative U), and there the charge −1 lies 0.40 eV higher and −2 lies 0.08 eV higher.", "Counting from the valence-band top, the study from r²SCAN's energies, in the same gap, has (+1/0) at 4.61 eV; (0/−3) unsettled at 5.20 eV. That study's energy at a charge of 0 isn't plain r²SCAN's, whose self-interaction tends to spread a carrier. The trapped electron's energy is taken from its orbital, as calculated in the same structure without that carrier. Not all of that study's levels are settled.", "At a charge of +1, it has 8 O at 2.32 to 2.72 Å and 3 Hf at 2.51 to 2.71 Å, and one O atom has moved 1.1 Å away from it. At a charge of 0, with one unpaired electron and 79% of the atoms' spin on two Hf, it has 8 O at 2.32 to 2.74 Å and 3 Hf at 2.53 to 2.72 Å, and one O atom has moved 1.2 Å away from it. At a charge of −3, it has 7 O at 2.26 to 2.63 Å and 2 Hf at 2.58 to 2.73 Å, and 2 O atoms have moved 0.9 to 1.1 Å away from it.", "At a charge of −1 it can rearrange, but the best such structure that was found misses being stable by 0.40 eV where it comes nearest: it has 8 O at 2.34 to 2.74 Å and 3 Hf at 2.54 to 2.72 Å, and one O atom has moved 1.2 Å away from it.", "The defect's own relaxation in HSE06 gained 0.02 eV at +1, 0.02 eV at 0, 0.02 eV at −1, 0.02 eV at −2 and 0.03 eV at −3. With self-interaction taken out, the study in r²SCAN traps an electron 1.48 eV from the conduction-band bottom, at a charge of 0. Methods can differ by half an eV or more on such a carrier, even on one structure.", "At a charge of 0 the defect can capture a hole from the valence-band top, which frees 4.77 eV. The atoms then move, by 3.5 amu^½ Å in mass-weighted distance, and give 1.31 eV to phonons, so the emission peaks at 3.46 eV. Of that relaxation, 0.26 eV is the correction for the cell's size, mostly for the ions' polarisation beyond it. The motion and its forces are only those within the cell. By the forces that set off that motion, the phonons' mean energy is 57 meV, and so the Huang–Rhys factor is 23. That makes the band 0.64 eV wide at half its height in the cold, and 0.72 eV at 300 K. The two states' parabolas cross 2.3 eV up, which is the classical barrier to capture without light. Any error in HSE06's gap passes into these energies. Stiff modes rule the phonons' mean energy, so the Huang–Rhys factor is a lower bound. In our one test, HSE06 put the emission of C in GaN 0.6 eV too low.", "At a charge of −3 the defect has more electrons than its kind usually holds. The extra electrons may be trapped on the host's atoms beside it, and no run shows whether they would be lower if trapped far away.", "HSE06 often makes so wide a gap too narrow, by a few tenths of an eV or, in the widest, by over 2 eV, so levels may lie further from one edge or both than is given, and one just inside the true gap may be missed.", "The functionals r²SCAN, HSE06 and DD-RSH-CAM agree that this defect can turn positive (a donor level), and that it is stable at a charge of +1 and 0. A level counts here however deep it is, and needn't dope the crystal. Further charges may be stable in each. The one level that can be compared is (+1/0): r²SCAN, HSE06 and DD-RSH-CAM put it 76%, 78% and 76% of the way up their gaps, and differ by 2% of the gap. These results aren't independent: each hybrid starts from r²SCAN's structures and spins and tries no other charge, and r²SCAN takes HSE06's band edges.", "Across a series of dopants between the atoms in this crystal, r²SCAN and HSE06 mostly agree on the trend of the levels that both give as values. Among 16 dopants, 75 pairs of those levels have the same charges and lie at least 5% of the gap apart in some functional, and both put 74 of these pairs in the same order. That leaves out any level that one of them doesn't settle, on which they may agree less. On whether a dopant can turn positive, negative, both or neither anywhere in the gap, they agree for 17 of the 17 whose stable charges both give. DD-RSH-CAM has too few of those levels to be compared.", "The remaining notes are on the crystal's structure and ground state.", "The crystal lies 20 meV per atom above another structure of this formula, a measured one (COD 1528988) in space group P2_1/c."]}, "run_times": {"this_property": ["Our DFT code, r²SCAN single point (12 atoms, 96 k-points): 13 s on 4 vCPUs (AMD EPYC).", "Our DFT code, HSE06 single point with band energies (12 atoms, 36 k-points, bands at 10 k-points): 60 s on 16 vCPUs (AMD EPYC).", "Our DFT code, r²SCAN single point with band energies (12 atoms, 128 k-points, bands at 4 k-points): 17 s on 4 vCPUs (AMD EPYC).", "Our DFT code, r²SCAN DFPT Γ-point phonons, permittivity and Born charges with their ground state (12 atoms, 96 k-points, further k-points of its own for the field's response): 32 s on 16 vCPUs (AMD EPYC).", "pydefect, finite-size charge corrections, 51 runs: 2 to 4 s each on 4 vCPUs, summing to 2.3 min.", "Its runs, timed or not, include those on the perfect crystal, and the semilocal search for the defect's structures."]}}